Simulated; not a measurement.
{"series": "Exchange of H in MH4 with HF, in the gas", "what_changes": "the central atom, M", "about": "These values are gathered from the members' own records, and the series may have further members that aren't given here. A pair of members is compared in the methods that have both. The methods disagree on it if two put it in opposite orders, each by more than any stated margin, and it's otherwise too close to tell if one is within that margin. Signs are counted likewise. A percentage is null where the mean size is within the margin. Agreement between methods doesn't show that they're right.", "quantities": [{"quantity": "the reaction's enthalpy at 298 K, in kJ/mol", "methods_and_checks": ["Single points, in Gaussian bases, on PBE0-D3(BJ) structures, with shared vibrational and spin–orbit terms. CCSD(T) is in a triple-zeta basis, with MP2's correction to quadruple zeta. A member may never have been made. The check that follows covers only the members that are marked as within it. On 30 measured exchange enthalpies (nearly all the mean, per ligand, of replacing all of a centre's halides, methyls or hydrides with HF or water), ωB97M-V is off by a mean of 5 kJ/mol (11%), and passes the marks that were set beforehand."], "members": [{"member": "TiH4", "ωB97M-V": -233.6, "PBE0-D3(BJ)": -232.2, "r²SCAN-D4": -251.4, "ωB97M(2)": -244.0, "CCSD(T)": -236.0}, {"member": "ZrH4", "ωB97M-V": -241.5, "PBE0-D3(BJ)": -235.8, "r²SCAN-D4": -252.3, "ωB97M(2)": -247.3, "CCSD(T)": -239.5}, {"member": "HfH4", "note": "It's within the check.", "ωB97M-V": -244.0, "PBE0-D3(BJ)": -239.0, "r²SCAN-D4": -257.5, "ωB97M(2)": -248.8, "CCSD(T)": -253.3}, {"member": "SiH4", "note": "It's within the check.", "ωB97M-V": -110.1, "PBE0-D3(BJ)": -100.1, "r²SCAN-D4": -114.2, "ωB97M(2)": -109.4, "CCSD(T)": -111.6}, {"member": "GeH4", "note": "It's within the check. In PBE0-D3(BJ), the saddle keeps 1 stray imaginary mode, of up to 93i cm⁻¹, which pushing the atoms that way didn't remove.", "ωB97M-V": -37.5, "PBE0-D3(BJ)": -30.4, "r²SCAN-D4": -42.5, "ωB97M(2)": -37.8, "CCSD(T)": -33.0}], "agreement": {"margin": 4.0, "all methods": {"on_each_member's_sign": {"agree": 5, "disagree": 0}, "on_each_pair's_order": {"agree": 8, "disagree": 0, "too_close_to_tell": 2}}, "PBE0-D3(BJ) against ωB97M-V": {"on_each_member's_sign": {"agree": 5, "disagree": 0}, "on_each_pair's_order": {"agree": 8, "disagree": 0, "too_close_to_tell": 2}, "mean_difference": 5.84, "mean_absolute_difference_as_percent_of_the_mean_size": 3.4, "mean_absolute_difference_in_changes_between_members_as_percent_of_their_mean_size": 3.5}, "r²SCAN-D4 against ωB97M-V": {"on_each_member's_sign": {"agree": 5, "disagree": 0}, "on_each_pair's_order": {"agree": 8, "disagree": 0, "too_close_to_tell": 2}, "mean_difference": -10.2, "mean_absolute_difference_as_percent_of_the_mean_size": 5.9, "mean_absolute_difference_in_changes_between_members_as_percent_of_their_mean_size": 6.6}, "ωB97M(2) against ωB97M-V": {"on_each_member's_sign": {"agree": 5, "disagree": 0}, "on_each_pair's_order": {"agree": 8, "disagree": 0, "too_close_to_tell": 2}, "mean_difference": -4.12, "mean_absolute_difference_as_percent_of_the_mean_size": 2.5, "mean_absolute_difference_in_changes_between_members_as_percent_of_their_mean_size": 5.1}, "CCSD(T) against ωB97M-V": {"on_each_member's_sign": {"agree": 5, "disagree": 0}, "on_each_pair's_order": {"agree": 8, "disagree": 0, "too_close_to_tell": 2}, "mean_difference": -1.34, "mean_absolute_difference_as_percent_of_the_mean_size": 2.3, "mean_absolute_difference_in_changes_between_members_as_percent_of_their_mean_size": 5.9}}}, {"quantity": "the saddle point's enthalpy over the separate reactants at 298 K, in kJ/mol", "methods_and_checks": ["Single points, in Gaussian bases, on PBE0-D3(BJ) structures, with shared vibrational and spin–orbit terms. CCSD(T) is in a triple-zeta basis, with MP2's correction to quadruple zeta. A member may never have been made. The check that follows covers only the members that are marked as within it. A check on 9 measured activation energies (of β-hydride elimination from alkyls of B, Al and Ga, and of the decay of SiH4, Si2H6 and GeH4) missed its marks, as only 5 gave a saddle in PBE0. With ωB97M-V added for such saddles, 9 of the same cases give one, and ωB97M-V is off by a mean of 10 kJ/mol (6.3%), and most on Si2H6, whose saddle lies under its products. Its changes between like molecules are 83% off, and too few are clear for a verdict. Any complex of the two reactants isn't calculated here. Where a Lewis acid meets a base such as NH3 or H2O, the barrier from their complex can be higher by 100 kJ/mol or more."], "members": [{"member": "SiH4", "ωB97M-V": 128.3, "PBE0-D3(BJ)": 122.7, "r²SCAN-D4": 112.6, "ωB97M(2)": 135.6, "CCSD(T)": 141.1}, {"member": "GeH4", "note": "In PBE0-D3(BJ), the saddle keeps 1 stray imaginary mode, of up to 93i cm⁻¹, which pushing the atoms that way didn't remove.", "ωB97M-V": 160.2, "PBE0-D3(BJ)": 154.4, "r²SCAN-D4": 144.5, "ωB97M(2)": 166.7, "CCSD(T)": 175.9}], "agreement": {"margin": 4.0, "all methods": {"on_each_member's_sign": {"agree": 2, "disagree": 0}, "on_each_pair's_order": {"agree": 1, "disagree": 0}}, "PBE0-D3(BJ) against ωB97M-V": {"on_each_member's_sign": {"agree": 2, "disagree": 0}, "on_each_pair's_order": {"agree": 1, "disagree": 0}, "mean_difference": -5.7, "mean_absolute_difference_as_percent_of_the_mean_size": 4.0, "mean_absolute_difference_in_changes_between_members_as_percent_of_their_mean_size": 0.6}, "r²SCAN-D4 against ωB97M-V": {"on_each_member's_sign": {"agree": 2, "disagree": 0}, "on_each_pair's_order": {"agree": 1, "disagree": 0}, "mean_difference": -15.7, "mean_absolute_difference_as_percent_of_the_mean_size": 10.9, "mean_absolute_difference_in_changes_between_members_as_percent_of_their_mean_size": 0.0}, "ωB97M(2) against ωB97M-V": {"on_each_member's_sign": {"agree": 2, "disagree": 0}, "on_each_pair's_order": {"agree": 1, "disagree": 0}, "mean_difference": 6.9, "mean_absolute_difference_as_percent_of_the_mean_size": 4.8, "mean_absolute_difference_in_changes_between_members_as_percent_of_their_mean_size": 2.5}, "CCSD(T) against ωB97M-V": {"on_each_member's_sign": {"agree": 2, "disagree": 0}, "on_each_pair's_order": {"agree": 1, "disagree": 0}, "mean_difference": 14.2, "mean_absolute_difference_as_percent_of_the_mean_size": 9.9, "mean_absolute_difference_in_changes_between_members_as_percent_of_their_mean_size": 9.1}}}]}